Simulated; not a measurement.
{"formula": "Nd4Si3S12", "space_group": "R3c", "property": "band gap", "method": {"name": "HSE06, without phonons or spin–orbit coupling", "program": "our DFT code", "known_error": "In our tests on six semiconductors with 4f electrons in the core, HSE06's gap was narrower than the measured one, mostly an edge of absorption, by 0.35 eV on average and by up to 0.6."}, "notes": ["Real 4f levels can lie within the gap, and absorb light below it.", "The remaining notes are on the crystal's structure and ground state.", "A real form can lie above another if it is made at high pressure or temperature. DFT can also misrank two forms, as r²SCAN puts rutile above anatase, and hcp Co above bcc.", "Nd is calculated as trivalent, with its 4f electrons held in the core, so their moment and levels are left out. Its PAW file is pslibrary's, regenerated with an added f projector that was set by agreement with VASP."], "structure": {"cell": {"a": 19.219, "c": 7.961}, "sites": [["Nd", "6a", 0, 0, 0], ["Nd", "18b", 0.0039, 0.2325, 0.2097], ["Si", "18b", 0.1476, 0.4674, 0.325], ["S", "18b", 0.0657, 0.3991, 0.5182], ["S", "18b", 0.0838, 0.2018, 0.5083], ["S", "18b", 0.1254, 0.0609, 0.7496], ["S", "18b", 0.1531, 0.3809, 0.1698]], "relaxed_in": "r²SCAN", "starting_structure": "a calculated one from the Materials Project"}, "values": {"band_gap_eV": 3.0, "gap_type": "direct", "valence_top_at": "Γ", "conduction_bottom_at": "Γ", "least_direct_gap_eV": 3.0}, "ground_state": {"method": "r²SCAN", "program": "our DFT code", "energy_above_hull_meV_per_atom": 15, "band_gap_eV": 2.43, "magnetic_order_without_4f_moments": "none"}, "notes_on_the_results": {"notes": ["The remaining notes are on the crystal's structure and ground state.", "The crystal lies 15 meV per atom above another structure of this formula, one built by analogy with a form of Gd₄Si₃S₁₂, in space group P2_1/c."]}, "run_times": {"this_property": ["Our DFT code, HSE06 single point with band energies (38 atoms, 3×3×3 k-mesh, bands at 3 k-points): 10 min on 32 vCPUs (AMD EPYC)."]}}